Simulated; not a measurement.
{"formula": "Na2Pb(BO3)2", "space_group": "R-3", "property": "band gap", "method": {"name": "HSE06, without phonons or spin–orbit coupling, but for the values that name the coupling", "program": "dft", "known_error": "In our tests on 150 semiconductors to which it gave 1 to 4 eV, HSE06 missed the measured gap by 0.3 eV on average, and was up to about 1 eV too narrow in ionic ones."}, "notes": ["The change that spin–orbit coupling makes to the gap is from HSE06 made self-consistent with it.", "Coordinates of k are in the reciprocal axes of the conventional cell."], "structure": {"cell": {"a": 5.035, "c": 17.042}, "sites": [["Na", "6c", 0, 0, 0.1898], ["Pb", "3a", 0, 0, 0], ["B", "6c", 0, 0, 0.4086], ["O", "18f", 0.0419, 0.2926, 0.5883]], "relaxed_in": "r²SCAN", "starting_structure": "a calculated one, made by putting other elements into a structure from the Materials Project or the Crystallography Open Database and relaxing it with the learned potential PET-OMat"}, "values": {"band_gap_eV": 3.18, "gap_type": "indirect", "valence_top_at": "zone-boundary point k = (0, 0.5, 1)", "conduction_bottom_at": "Γ", "least_direct_gap_eV": 3.86, "least_direct_gap_at": "Γ", "band_gap_with_spin_orbit_eV": 3.2, "least_direct_gap_with_spin_orbit_eV": 3.87}, "ground_state": {"method": "r²SCAN", "program": "dft", "energy_above_hull_meV_per_atom": 0, "band_gap_eV": 2.15, "band_gap_with_spin_orbit_eV": 2.17, "magnetic_order": "none"}, "run_times": {"this_property": ["HSE06 single point with band energies (11 atoms, 81 k-points, bands at 2 k-points): 7 s on 16 vCPUs (Intel Xeon 6975P-C).", "HSE06 single point (11 atoms, 32 k-points): 7 s on 16 vCPUs (AMD EPYC).", "HSE06+SOC single point (11 atoms, 32 k-points): 15 s on 16 vCPUs (AMD EPYC).", "Together these used 7.7 vCPU-minutes."]}}